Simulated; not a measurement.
{"formula": "Cs2SiSe3", "space_group": "C2/m", "property": "refractive index and optical absorption", "method": {"name": "r²SCAN+rVV10 by independent particles, moved to HSE06's gap, without excitons, local fields, phonons or spin–orbit coupling", "program": "dft", "known_error": "In our tests on 54 crystals with direct gaps over 1.2 eV, it missed the refractive index measured below the gap by 3% on average, while Abbe numbers were about a quarter too high, and absorption near the edge was often only half the measured."}, "notes": ["The onsets share the error of HSE06's gap. In our tests on 150 semiconductors to which it gave 1 to 4 eV, HSE06 missed the measured gap by 0.3 eV on average, and was up to about 1 eV too narrow in ionic ones.", "Coordinates of k are in the reciprocal axes of the conventional cell.", "The remaining notes are on the crystal's structure and ground state.", "The gap in r²SCAN+rVV10 is typically 20 to 30% too narrow, by our tests."], "structure": {"cell": {"a": 13.979, "b": 7.361, "c": 10.169, "beta": 123.95}, "sites": [["Cs", "4i", 0.0825, 0, 0.36], ["Cs", "4i", 0.2978, 0, 0.1821], ["Si", "4i", 0.387, 0, 0.822], ["Se", "4g", 0, 0.2654, 0], ["Se", "4i", 0.2118, 0, 0.776], ["Se", "4i", 0.3937, 0, 0.6092]], "relaxed_in": "r²SCAN+rVV10", "starting_structure": "a calculated one, made by putting other elements into a structure from the Materials Project or the Crystallography Open Database and relaxing it with the learned potential PET-OMat"}, "values": {"refractive_index_at_long_wavelengths": 2.02, "electronic_permittivity": 4.07, "refractive_index_at_589_nm": 2.1, "refractive_index_at_589_nm_by_polarisation": {"along b": 2.0, "at 18° from a": 2.13, "at 52° from c": 2.16}, "birefringence_at_long_wavelengths": 0.124, "birefringence_at_589_nm": 0.151, "abbe_number": 17, "onset_of_direct_absorption_at_1_per_μm_eV": 3.58, "onset_above_band_gap_eV": 0.42, "onset_of_direct_absorption_at_10_per_μm_eV": 4.14, "direct_absorption_at_589_nm_per_μm": 0, "efficiency_of_an_ideal_solar_cell_0.5_μm_thick_by_direct_absorption_percent": 1.0}, "ground_state": {"method": "r²SCAN+rVV10", "program": "dft", "energy_above_hull_meV_per_atom": 0, "magnetic_order": "none"}, "notes_on_the_results": {"notes": ["Every transition is moved up by 0.59 eV, which makes the least direct gap 3.26 eV, as in HSE06. The band gap in HSE06 is 3.16 eV, and without phonons nothing is absorbed between the two.", "The transition across r²SCAN+rVV10's least direct gap, at the zone-boundary point k = (1, 0, −0.5), is forbidden or nearly so: its Kane energy 2|p|²/m is under 0.01 eV. The first transition at that point whose mean Kane energy is 1 eV or more lies 0.92 eV higher.", "Direct absorption that is under 1 per μm, but can still matter in a thick piece, begins at the least direct gap of 3.26 eV.", "Some polarisation reaches 1 per μm at 3.52 eV, and at 3.71 eV all of them do, a spread of 0.19 eV. The first polarisation lies nearly perpendicular to the ab plane and the last along b, 90° apart.", "Up to 10 eV, the mean ε₂, smoothed by 0.1 eV, has a peak of 7.4 at 7.3 eV.", "Sunlight (AM1.5G) offers 1.2 mA/cm² above the band gap of 3.16 eV, of which a film 500 nm thick on a mirror, with no reflection at its front, absorbs 0.4 by direct transitions. With only the radiative loss of a perfect absorber with that gap, a film's efficiency would be 1.0%."]}, "run_times": {"this_property": ["HSE06 single point with band energies (12 atoms, 3×3×3 k-mesh, bands at 6 k-points): 18 s on 16 vCPUs (AMD EPYC).", "r²SCAN+rVV10 single point with independent-particle optics (12 atoms, 45 k-points, 144 bands, k·p interpolation between the k-points): 2.0 min on 4 vCPUs (Intel Xeon).", "r²SCAN+rVV10 single point with independent-particle optics (12 atoms, 45 k-points, 1 k-point for the optics, 30 empty bands): 64 s on 4 vCPUs (Intel Xeon).", "Together these used 17 vCPU-minutes."]}}